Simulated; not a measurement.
{"formula": "CsBi(SeO4)2", "space_group": "R-3", "property": "refractive index and optical absorption", "method": {"name": "r²SCAN by independent particles, moved to HSE06's gap, without excitons, local fields, phonons or spin–orbit coupling", "program": "dft", "known_error": "In our tests on 54 crystals with direct gaps over 1.2 eV, it missed the refractive index measured below the gap by 3% on average, while Abbe numbers were about a quarter too high, and absorption near the edge was often only half the measured."}, "notes": ["If p, d or f levels of Bi form a band edge, spin–orbit coupling mixes them, which can shrink the spread between polarisations.", "The onsets share the error of HSE06's gap. In our tests on 56 compounds of Tl, Pb or Bi, HSE06 without spin–orbit coupling missed the measured gap by 0.5 eV on average, and was usually too wide.", "Coordinates of k are in the reciprocal axes of the conventional cell.", "The remaining notes are on the crystal's structure and ground state.", "With spin–orbit coupling a gap in r²SCAN is usually too narrow, so it needn't be nearer the real one than the gap without."], "caution": "Some of these results are doubtful; see the notes after them.", "structure": {"cell": {"a": 5.341, "c": 26.951}, "sites": [["Cs", "3a", 0, 0, 0], ["Bi", "3b", 0, 0, 0.5], ["Se", "6c", 0, 0, 0.24], ["O", "6c", 0, 0, 0.3], ["O", "18f", 0.0027, 0.2931, 0.2187]], "relaxed_in": "r²SCAN", "starting_structure": "a calculated one from the Alexandria database"}, "values": {"refractive_index_at_long_wavelengths": 1.78, "electronic_permittivity": 3.16, "refractive_index_at_589_nm": 1.81, "refractive_index_at_589_nm_by_polarisation": {"across c": 1.81, "along c": 1.82}, "birefringence_at_long_wavelengths": 0.017, "birefringence_at_589_nm": 0.018, "abbe_number": 32, "onset_of_direct_absorption_at_1_per_μm_eV": 4.9, "onset_above_band_gap_eV": 0.07, "onset_of_direct_absorption_at_10_per_μm_eV": 5.29, "direct_absorption_at_589_nm_per_μm": 0, "efficiency_of_an_ideal_solar_cell_0.5_μm_thick_by_direct_absorption_percent": 0.0}, "ground_state": {"method": "r²SCAN", "program": "dft", "energy_above_hull_meV_per_atom": 0, "magnetic_order": "none"}, "notes_on_the_results": {"notes": ["Every transition is moved up by 0.93 eV, which makes the least direct gap 4.88 eV, as in HSE06. The band gap in HSE06 is 4.83 eV, and without phonons nothing is absorbed between the two.", "The transition across r²SCAN's least direct gap, at the zone-boundary point k = (0, 0, 1.5), is allowed: its Kane energy 2|p|²/m is 1.21 eV, as a mean over polarisations (0.00 across c and 3.6 along c).", "Some polarisation reaches 1 per μm at 4.88 eV, and at 5.26 eV all of them do, a spread of 0.38 eV. By axis, it is first reached at 5.26 eV across c and 4.88 eV along c.", "Up to 12 eV, the mean ε₂, smoothed by 0.1 eV, has peaks of 2.4 at 5.4 eV, 4.7 at 7.1 eV and 2.8 at 11.1 eV.", "Spin–orbit coupling, which is left out, narrows the least direct gap by 0.54 eV, and may move the onsets by as much.", "The remaining notes are on the crystal's structure and ground state.", "Without spin–orbit coupling, a wide gap in r²SCAN of an oxide of Bi is typically within about 10% of the measured edge of absorption."]}, "run_times": {"this_property": ["HSE06 single point with band energies (12 atoms, 32 k-points, bands at 1 k-point): 7 s on 16 vCPUs (AMD EPYC).", "r²SCAN single point with independent-particle optics (12 atoms, 81 k-points, 96 bands, k·p interpolation between the k-points): 55 s on 4 vCPUs (Intel Xeon).", "r²SCAN single point with independent-particle optics (12 atoms, 81 k-points, 1 k-point for the optics, 24 empty bands): 25 s on 4 vCPUs (Intel Xeon).", "Together these used 7.2 vCPU-minutes."]}}